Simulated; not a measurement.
{"formula": "Pt7CuGe2", "space_group": "I4/mmm", "property": "electric field gradients and quadrupole couplings", "method": {"name": "r²SCAN", "program": "dft", "known_error": "These runs use's own PAW data, which differ from the ground state's."}, "notes": ["The gradients are for atoms at rest. Vzz is the tensor's principal value of largest size. A coupling is the size of eQVzz/h, for the isotope's tabulated quadrupole moment Q (Stone, IAEA, INDC(NDS)-0833, 2021). A site's number counts its element's sites in the structure's order.", "Spin–orbit coupling is left out, which can move the gradients at and beside Pt. In our tests it moved some heavy elements' by next to nothing, and Bi's in Bi₂Se₃ by over half."], "caution": "Some of these results are doubtful; see the notes after them.", "structure": {"cell": {"a": 3.941, "c": 20.308}, "sites": [["Pt", "2a", 0, 0, 0], ["Pt", "4d", 0, 0.5, 0.25], ["Pt", "8g", 0, 0.5, 0.0954], ["Cu", "2b", 0, 0, 0.5], ["Ge", "4e", 0, 0, 0.1724]], "relaxed_in": "r²SCAN", "starting_structure": "a calculated one from the Alexandria database"}, "values": {"sites": {"Pt1": {"Vzz_1e21_V_per_m2": -6.44, "asymmetry": 0.0, "Vzz_axis": "along c"}, "Pt2": {"Vzz_1e21_V_per_m2": 14.3, "asymmetry": 0.0, "Vzz_axis": "along c"}, "Pt3": {"Vzz_1e21_V_per_m2": 4.82, "asymmetry": 0.46, "Vzz_axis": "along c"}, "Cu": {"Vzz_1e21_V_per_m2": 1.33, "asymmetry": 0.0, "isotope": "63Cu", "quadrupole_coupling_size_MHz": 7.05, "highest_NQR_line_MHz": 3.53}, "Ge": {"Vzz_1e21_V_per_m2": -0.59, "asymmetry": 0.0, "isotope": "73Ge", "quadrupole_coupling_size_MHz": 2.78, "highest_NQR_line_MHz": 0.464}}}, "ground_state": {"method": "r²SCAN", "program": "dft", "energy_above_hull_meV_per_atom": 27, "magnetic_order": "none"}, "notes_on_the_results": {"notes": ["By Löwdin's projections in the DFT code, Pt1's d orbitals hold 9.09 electrons, and dxy + dx²−y² − (dxz + dyz)/2 − dz² is +0.03, with z along the axis of Vzz; Pt2's d orbitals hold 9.02 electrons, and dxy + dx²−y² − (dxz + dyz)/2 − dz² is −0.04, with z along the axis of Vzz; Pt3's d orbitals hold 9.04 electrons, and dxy + dx²−y² − (dxz + dyz)/2 − dz² is −0.06, with z along the axis of Vzz. These counts move charge from anions to cations, so they compare only between sites with like neighbours, and to about 0.03 electron. A positive imbalance makes Vzz more positive, but uneven p orbitals, which aren't counted, often outweigh it.", "The gradient at Pt1, Pt2 and Pt3 is what is left of large parts that cancel.", "At Cu and Ge, a coarser mesh of k-points may change the gradient by up to a quarter, or by 0.04 × 10²¹ V/m² where it is small.", "We haven't compared a gradient at Pt1, Pt2 and Pt3 with measurement, so the known error doesn't cover it."]}, "run_times": {"this_property": ["r²SCAN single point with electric field gradients (10 atoms, 2,700 k-points): 82 s on 4 vCPUs (Intel Xeon).", "r²SCAN single point with electric field gradients on a coarser k-mesh as a check (10 atoms, 1,152 k-points): 81 s on 4 vCPUs (Intel Xeon).", "r²SCAN single point (10 atoms, 675 k-points): 31 s on 4 vCPUs (AMD EPYC).", "Together these used 13 vCPU-minutes."]}}